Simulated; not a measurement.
{"step": "the O vacancy + H₂ → 2 H on its cations", "site": "a vacancy of O", "place": "2.3 Å into the amorphous Al₂O₃ from interface 1, orthorhombic Hf₀.₅Zr₀.₅O₂(100) under amorphous Al₂O₃", "stack": "orthorhombic Hf₀.₅Zr₀.₅O₂(100) on amorphous Al₂O₃", "series": ["the reactions of one O vacancy (at O217, a vacancy of O) in a stack of orthorhombic Hf₀.₅Zr₀.₅O₂(100) on amorphous Al₂O₃, by the reagent", "the step the O vacancy + H₂ → 2 H on its cations, at the O vacancy of amorphous Al₂O₃ in a stack of orthorhombic Hf₀.₅Zr₀.₅O₂(100) on amorphous Al₂O₃, by its depth at interface 1, orthorhombic Hf₀.₅Zr₀.₅O₂(100) under amorphous Al₂O₃"], "model": "The clean cell has 285 atoms and is 11.3 × 11.3 Å in the plane. It repeats 13 Å of orthorhombic Hf₀.₅Zr₀.₅O₂ and 11 Å of amorphous Al₂O₃, with no vacuum. The periodic stack has 13 Å of orthorhombic Hf₀.₅Zr₀.₅O₂(100), at its own lattice, and 11 Å of amorphous Al₂O₃, with two abrupt interfaces and no hydrogen. The crystal's longest axis is normal to the interfaces, so it is polarised along them, and not across them. The glass was melted and quenched between the crystal's faces, with springs to keep the crystal whole, on the learned potential NEP89, and then annealed on the learned potential PET-MAD, while a restraint kept the layers from polarising along the normal. This one was chosen from 8 that r²SCAN relaxed, by their energies, gaps, built-in fields and odd coordinations. It was made with Hf, of which Zr then replaced half, in an ordered pattern. r²SCAN aged it by keeping whichever of 322 local disturbances lowered it, and relaxed its atoms and its period. The disorder of so small a cell leaves a built-in field of about 0.3 V/nm in the orthorhombic Hf₀.₅Zr₀.₅O₂, in r²SCAN. It is one model of many possible local structures.", "method": "Plane-wave PAW DFT in our DFT code, with waves that fade out about a cutoff of 510 eV and end at 561, the one k-point (¼, ¼, ¼) and 0.01 eV of Gaussian smearing. A model of springs sketched routes for this step, with its possible partners and the sides from which they meet. A learned potential followed those, and proposed 2 routes. The meta-GGA r²SCAN took a single point at each one's top, and relaxed the ends of the lowest 1, with all atoms free in a fixed lattice. It ran a climbing-image nudged elastic band of five inner images on 1 of them. The screened hybrid HSE06 then relaxed that route's ends and band again. The values in the double range-separated hybrid HISS are single points on HSE06's structures. The values in r²SCAN+rVV10 and the GGA RPBE are single points on r²SCAN's structures. The periodic images of each stage's fitted dipole are removed by this study's own model of layered dielectrics. Every functional's start, top and end were solved with a search for lower electronic states. This is one step at one site of one model, and another mechanism can be lower. The energies have no vibrations, tunnelling or temperature.", "known_errors": "Against 10 measured activation energies of H₂'s reaction with dangling bonds and of the H's loss, with zero-point terms, HSE06 was 0.35 eV off on average (16% of their size). That missed our marks, but beat predicting no change between like cases. The others' mean misses were: HISS 0.36 eV (17%), r²SCAN 0.39 eV (18%). At the Si and Ge of a channel, its barriers counted from H₂ in the gas were on average 0.33 eV too low (21%), and its energies to free an H atom 0.48 eV too high (18%). Some of the measured barriers count from H₂ dissolved in the oxide, which could move that first error by 0.1 eV (6%) either way. Those are all in Si, SiGe, SiC or SiO₂, and no other material's, passivant's or step's energy was checked. In 162 cases drawn at random, a wider search from another seed found a top over 0.1 eV lower in r²SCAN for 11, by up to 1.05 eV (65% of its barrier). In 124 cases, VASP's r²SCAN barrier on the same structures differed by 0.01 eV on average (0.9%). A site alone was relaxed once from the clean stack's structure, with no search for lower forms. ", "conventions": "The reaction energy is the end's less the start's. Each is this route's own local minimum, with the reactants or the products side by side, and their lowest form can lie well under it. Atoms keep their numbers in the clean stack, but for added ones and the site's own H, which follow those, and z runs across the layers. Each near atom is given in one periodic image, so a bond may cross the cell's edge. An IAO charge is an atom's charge in our DFT code's intrinsic atomic orbitals.", "bonds_in_HSE06": {"broken": ["H286–H287"], "formed": ["Al153–O255", "Al172–H287", "Al197–H286", "Al197–H287", "Al200–H286"]}, "barrier_eV": {"HSE06": 0.89, "HISS": 0.96, "r²SCAN": 0.82, "r²SCAN+rVV10": 0.83, "RPBE": 0.85}, "reverse_barrier_eV": {"HSE06": 2.05, "HISS": 2.26, "r²SCAN": 2.09, "r²SCAN+rVV10": 2.07, "RPBE": 1.93}, "reaction_energy_eV": {"HSE06": -1.16, "HISS": -1.3, "r²SCAN": -1.26, "r²SCAN+rVV10": -1.23, "RPBE": -1.08}, "eV over the neutral site alone and H₂ in the gas": {"start": {"HSE06": 0.63, "HISS": 0.57, "r²SCAN": 0.57, "r²SCAN+rVV10": 0.46, "RPBE": 1.04}, "top": {"HSE06": 1.52, "HISS": 1.53, "r²SCAN": 1.39, "r²SCAN+rVV10": 1.29, "RPBE": 1.88}, "end": {"HSE06": -0.54, "HISS": -0.74, "r²SCAN": -0.69, "r²SCAN+rVV10": -0.78, "RPBE": -0.05}}, "agreement_of_the_functionals": {"spread_of_the_barrier": "0.14 eV, or 16% of HSE06's barrier", "all_give_the_reaction_energy_one_sign": true}, "paths": {"HSE06": {"distance_along_it_angstrom": [0.0, 1.46, 2.83, 4.23, 5.76, 6.82, 8.02], "uncorrected_energy_eV": [0.0, 0.11, 0.13, 0.31, 0.89, -0.61, -1.17], "lengths_angstrom": {"Al153–O255": [2.64, 2.42, 2.45, 2.24, 2.2, 2.18, 2.23], "Al172–H287": [5.29, 4.77, 4.08, 3.17, 2.1, 1.71, 1.66], "Al197–H286": [3.69, 3.23, 2.99, 2.76, 2.42, 2.34, 1.87], "Al197–H287": [3.3, 2.82, 2.48, 2.31, 1.85, 1.68, 1.72], "Al200–H286": [4.95, 3.91, 2.88, 2.2, 1.69, 1.61, 1.67], "H286–H287": [0.75, 0.74, 0.74, 0.75, 0.99, 1.95, 2.03]}}, "r²SCAN": {"distance_along_it_angstrom": [0.0, 1.5, 2.89, 4.25, 5.75, 6.87, 8.07], "uncorrected_energy_eV": [0.0, 0.09, 0.11, 0.33, 0.82, -0.71, -1.27], "lengths_angstrom": {"Al153–O255": [2.64, 2.38, 2.42, 2.24, 2.2, 2.19, 2.24], "Al172–H287": [5.29, 4.78, 4.09, 3.18, 2.13, 1.71, 1.66], "Al197–H286": [3.68, 3.24, 3.0, 2.77, 2.43, 2.32, 1.86], "Al197–H287": [3.28, 2.79, 2.49, 2.29, 1.85, 1.67, 1.72], "Al200–H286": [4.93, 3.9, 2.85, 2.22, 1.7, 1.61, 1.68], "H286–H287": [0.75, 0.74, 0.74, 0.75, 0.98, 1.99, 2.04]}}}, "hydrogen's_vibrations_in_r²SCAN": {"moving_atoms_with_all_others_held": ["H286", "H287"], "harmonic_modes_per_cm": {"start": [415, 446, 615, 861, 1053, 4267], "top": ["627i", 851, 1113, 1416, 1569, 1723], "end": [611, 778, 969, 1178, 1733, 1955], "H₂ in the gas": [4437]}, "zero_point_energy_to_add_eV": {"barrier": {"H": -0.061, "D": -0.043}, "top_over_H₂_in_the_gas": {"H": 0.14, "D": 0.1}, "reverse_barrier": {"H": -0.034, "D": -0.024}, "reaction_energy": {"H": -0.027, "D": -0.019}}}, "rates": {"about": "Estimates as (kT/h) exp(−barrier/kT), with any zero-point term above, and with no entropy or tunnelling. They are for atoms that already lie as at that end, so the supply of a reactant isn't in them. A barrier under 0.15 eV has none, nor has a path with no top between its ends, or an end that is held or that lies over a dip. The isotope ratio is from the harmonic partition functions of the modes above. An error of 0.1 eV is a factor of 18 at 125 °C, and of 6 at 400 °C.", "forward at 125 °C": {"log10_per_second": {"HSE06": 2.4, "HISS": 1.5, "r²SCAN": 3.3, "r²SCAN+rVV10": 3.2, "RPBE": 2.9}, "spread_in_decades": 1.8, "rate_over_that_with_D_for_every_moving_H": 2.5}, "forward at 400 °C": {"log10_per_second": {"HSE06": 6.9, "HISS": 6.4, "r²SCAN": 7.5, "r²SCAN+rVV10": 7.4, "RPBE": 7.2}, "spread_in_decades": 1.1, "rate_over_that_with_D_for_every_moving_H": 2.2}, "reverse at 125 °C": {"log10_per_second": {"HSE06": -12.6, "HISS": -15.3, "r²SCAN": -13.1, "r²SCAN+rVV10": -12.9, "RPBE": -11.1}, "spread_in_decades": 4.2, "rate_over_that_with_D_for_every_moving_H": 1.6}, "reverse at 400 °C": {"log10_per_second": {"HSE06": -1.9, "HISS": -3.5, "r²SCAN": -2.2, "r²SCAN+rVV10": -2.1, "RPBE": -1.0}, "spread_in_decades": 2.5, "rate_over_that_with_D_for_every_moving_H": 1.5}}, "electrons_in_HSE06": {"gap of orthorhombic Hf₀.₅Zr₀.₅O₂, eV": 5.57, "start": {"iao_charges": {"H286": 0.04, "H287": 0.07, "Al197": 0.92, "Al172": 0.98, "Al200": 1.21}, "localised orbitals over the valence edge of orthorhombic Hf₀.₅Zr₀.₅O₂": [{"eV": 1.86, "spin": "both", "filling": 1.0, "largest_shares": {"Al197": 0.29, "Al172": 0.25, "O146": 0.06, "O261": 0.05}}]}, "top": {"iao_charges": {"H286": -0.12, "H287": -0.01, "Al197": 1.04, "Al172": 1.03, "Al200": 1.14}, "localised orbitals over the valence edge of orthorhombic Hf₀.₅Zr₀.₅O₂": [{"eV": 2.33, "spin": "both", "filling": 1.0, "largest_shares": {"H286": 0.21, "H287": 0.18, "Al172": 0.15, "Al197": 0.13}}]}, "end": {"iao_charges": {"H286": -0.29, "H287": -0.26, "Al197": 1.23, "Al172": 1.25, "Al200": 1.16}, "localised orbitals over the valence edge of orthorhombic Hf₀.₅Zr₀.₅O₂": [{"eV": 0.47, "spin": "both", "filling": 1.0, "largest_shares": {"H286": 0.24, "H287": 0.19, "O146": 0.1, "O283": 0.07}}]}}, "ends_in_HSE06": {"start": [{"atom": "H286", "bonds_angstrom": {"H287": 0.751}}, {"atom": "H287", "bonds_angstrom": {"H286": 0.751}}, {"atom": "Al197", "bonds_angstrom": {"O207": 1.77, "O282": 1.795, "O242": 1.797}, "bond_angles_degrees": [101.3, 103.7, 104.3]}, {"atom": "Al172", "bonds_angstrom": {"O228": 1.793, "O223": 1.794, "O261": 1.888}, "bond_angles_degrees": [105.1, 109.0, 113.9]}, {"atom": "Al200", "bonds_angstrom": {"O253": 1.774, "O227": 1.775, "O283": 1.787, "O261": 1.867}, "bond_angles_degrees": [83.2, 96.3, 101.2, 105.8, 110.3, 154.4]}], "end": [{"atom": "H286", "bonds_angstrom": {"Al200": 1.673, "Al197": 1.875}, "bond_angles_degrees": [174.5]}, {"atom": "H287", "bonds_angstrom": {"Al172": 1.663, "Al197": 1.722}, "bond_angles_degrees": [149.9]}, {"atom": "Al197", "bonds_angstrom": {"H287": 1.722, "O282": 1.752, "O207": 1.754, "O242": 1.792, "H286": 1.875}}, {"atom": "Al172", "bonds_angstrom": {"H287": 1.663, "O223": 1.761, "O228": 1.761, "O261": 1.803}, "bond_angles_degrees": [93.7, 101.3, 110.8, 111.3, 113.8, 123.1]}, {"atom": "Al200", "bonds_angstrom": {"H286": 1.673, "O253": 1.783, "O227": 1.786, "O283": 1.814, "O261": 2.004}}]}, "near_atoms_in_HSE06_angstrom": {"start": {"H287": [1.2, 3.17, 0.05], "H286": [1.22, 3.75, 0.52], "Al197": [0.95, 0.19, 1.45], "Al200": [-1.49, -0.03, -1.17], "Al172": [0.23, -2.03, -0.19], "O261": [-0.37, -1.36, -1.84], "O207": [2.03, 1.28, 0.56], "O254": [1.06, 0.85, -1.98], "O282": [-0.17, 1.3, 2.3], "O283": [-2.19, 0.99, 0.13], "Al170": [2.46, 0.33, -0.91], "Al195": [-1.79, 0.76, 1.85], "O228": [-1.13, -2.86, 0.64], "O212": [-2.2, -0.9, 2.21], "O146": [2.99, -1.14, 0.18], "O227": [-1.65, 1.17, -2.47], "O253": [-2.73, -1.28, -1.33], "O242": [2.05, -0.41, 2.74], "O223": [1.6, -3.12, -0.59], "Al152": [-1.49, -2.64, 2.58], "O243": [0.31, -2.41, 3.17], "O264": [-0.62, 3.86, -1.3], "Al175": [3.54, -0.89, 1.85], "Al158": [3.09, 2.46, 1.43], "Al153": [0.2, 2.97, 3.01], "Hf47": [-2.22, -2.15, -3.17], "Al192": [-2.34, -3.74, -0.37], "O251": [1.87, 3.11, 2.63], "O278": [1.66, 3.49, -2.23], "Al201": [1.35, -1.23, 4.22], "O274": [-1.73, -3.82, -2.03], "O266": [-0.86, 4.13, 2.13], "Al167": [0.97, 4.81, -1.13], "O262": [3.87, 3.56, 0.41], "O255": [-1.23, 1.93, 4.98], "O236": [0.69, -5.54, 0.49], "O140": [2.7, 5.57, -1.0]}, "top, those over 0.1 Å from the start": {"H287": [0.0, 0.0, 0.0], "H286": [-0.29, 0.84, -0.43], "Al197": [1.02, 0.24, 1.53], "Al200": [-1.59, 0.06, -1.17], "O254": [1.19, 0.85, -2.08], "O283": [-2.47, 0.94, 0.15], "O264": [-0.55, 3.77, -1.21], "Al158": [2.92, 2.64, 1.41], "Al153": [0.07, 2.88, 3.16], "O251": [1.74, 3.09, 2.67], "O262": [3.57, 3.83, 0.41], "O255": [-1.13, 1.99, 4.77], "O236": [0.79, -5.69, 0.5], "O140": [2.69, 5.67, -1.2]}, "end, those over 0.1 Å from the start": {"H287": [0.76, -1.3, 0.82], "H286": [-0.41, 0.23, 0.16], "Al197": [0.92, 0.28, 1.49], "Al200": [-1.54, 0.03, -1.06], "Al172": [0.19, -2.31, -0.38], "O282": [-0.26, 1.26, 2.32], "O283": [-2.53, 1.0, 0.11], "Al195": [-1.87, 0.78, 1.74], "O223": [1.63, -3.26, -0.74], "O264": [-0.56, 3.74, -1.19], "Al158": [2.91, 2.59, 1.41], "Al153": [0.06, 2.9, 3.17], "O251": [1.73, 3.09, 2.66], "O262": [3.56, 3.76, 0.38], "O255": [-1.16, 2.0, 4.8], "O236": [0.79, -5.7, 0.49], "O140": [2.7, 5.63, -1.19]}}, "run_times": ["r²SCAN relaxation in our DFT code (285 atoms): 179 s on 16 vCPUs (AMD EPYC).", "r²SCAN single point with a search for lower states in our DFT code, 5 runs (284 to 286 atoms): 318 to 1,620 s each on 16 vCPUs (AMD EPYC, Intel Xeon).", "sketches of the reaction's routes from a model of springs: 3 s on 2 vCPUs (AMD EPYC).", "searches for saddles and their ends with a learned potential, and not DFT (286 atoms): 89 s on one shared H100.", "r²SCAN single point in our DFT code, 2 runs (286 atoms): 80 to 91 s each on 16 vCPUs (AMD EPYC, Intel Xeon).", "r²SCAN relaxation of a reaction's end in our DFT code, 3 runs (284 to 286 atoms): 137 to 458 s each on 16 vCPUs (AMD EPYC, Intel Xeon).", "r²SCAN elastic band in our DFT code (286 atoms): 1,406 s on 16 vCPUs (Intel Xeon).", "HSE06 relaxation in our DFT code (285 atoms): 685 s on 16 vCPUs (AMD EPYC).", "HSE06 single point with a search for lower states in our DFT code (285 atoms): 51 s on one H200.", "HSE06 relaxation of a reaction's end in our DFT code, 3 runs (284 to 286 atoms): 933 to 1,259 s each on 16 vCPUs (AMD EPYC 9755, Intel Xeon, Intel Xeon 6975P-C).", "HSE06 elastic band in our DFT code (286 atoms): 6,934 s on 32 vCPUs (Intel Xeon).", "HSE06 single point with a search for lower states in our DFT code, 3 runs (286 atoms): 1,003 to 1,333 s each on 32 vCPUs (AMD EPYC).", "HSE06 single point with a search for lower states in our DFT code (284 atoms): 52 s on one H100.", "HISS single point with a search for lower states in our DFT code, 3 runs (286 atoms): 1,444 to 1,824 s each on 32 vCPUs (AMD EPYC, Intel Xeon).", "HISS single point with a search for lower states in our DFT code (285 atoms): 72 s on one H200.", "HISS single point with a search for lower states in our DFT code (284 atoms): 70 s on one H100.", "RPBE single point with a search for lower states in our DFT code, 5 runs (284 to 286 atoms): 160 to 495 s each on 16 vCPUs (AMD EPYC, Intel Xeon).", "r²SCAN+rVV10 single point with a search for lower states in our DFT code, 5 runs (284 to 286 atoms): 176 to 1,097 s each on 16 vCPUs (AMD EPYC, Intel Xeon).", "r²SCAN displacements of hydrogen in our DFT code, 3 runs (286 atoms): 463 to 1,275 s each on 16 vCPUs (AMD EPYC, Intel Xeon)."]}